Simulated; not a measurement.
{"formula": "TaPd12In3", "space_group": "P4/mmm", "property": "orbital make-up of the electronic states", "method": {"name": "r²SCAN, with Löwdin's projections of the states", "program": "our DFT code", "known_error": "In our tests on 61 crystals, our DFT code and VASP agreed within 0.05 eV on a centre and 1 point on a share nine times in ten, but another choice of orbitals often changes a share by 10 to 60% of itself, and typically moves a centre by 0.1 eV, or by 0.3 for an early metal's d and 0.7 for a metal's p."}, "notes": ["Our DFT code projects the states on free atoms' orbitals, made orthogonal by Löwdin's method, and our own script averages over energy, so counts and shares are approximate.", "A shell's centre is the mean energy of the middle 80% of its filled states, over all its element's atoms, and its marks are the means around their 10% and 90% points. Its count includes its share of the bonds, so a formally empty shell has one too.", "Energies are from the Fermi level, and states are counted down to −12 eV, or −17 for Ta 5d, In 5s and In 5p. A shell may have gaps between its marks, so its centre is a mean and needn't be a level. Weight in a distant band can pull a mark far out, and the centre too.", "Densities of states are of both spins, and are converged to about 5%, except beside narrow peaks and in dips. Those at the Fermi level are averaged over about 0.1 eV, so beside a steep edge they take in its tail.", "The rest of the states lies in shells that aren't named, such as most elements' outer s, or in no orbital, as between the atoms. Most metals' empty p shells aren't projected on, so their neighbours' counts and shares take in part of that weight.", "These states are calculated without spin–orbit coupling, which would split In 5p and Ta 5d."], "structure": {"cell": {"a": 3.967, "c": 16.057}, "sites": [["Ta", "1a", 0, 0, 0], ["Pd", "1c", 0.5, 0.5, 0], ["Pd", "1d", 0.5, 0.5, 0.5], ["Pd", "2h", 0.5, 0.5, 0.2446], ["Pd", "4i", 0, 0.5, 0.1173], ["Pd", "4i", 0, 0.5, 0.3734], ["In", "1b", 0, 0, 0.5], ["In", "2g", 0, 0, 0.2506]], "relaxed_in": "r²SCAN", "starting_structure": "a calculated one from the Alexandria database"}, "values": {"filled_shells": {"Ta 5d": {"electrons_per_atom": 3.6, "centre_eV": -3.44, "lower_mark_eV": -5.4, "upper_mark_eV": -0.8}, "Pd 4d": {"electrons_per_atom": 9.3, "centre_eV": -2.74, "lower_mark_eV": -4.7, "upper_mark_eV": -0.9}, "In 5s": {"electrons_per_atom": 1.1, "centre_eV": -5.84, "lower_mark_eV": -7.8, "upper_mark_eV": -0.7}, "In 5p": {"electrons_per_atom": 1.9, "centre_eV": -3.63, "lower_mark_eV": -5.8, "upper_mark_eV": -1.1}}, "states_at_the_fermi_level_per_eV_per_atom": 0.34, "mean_states_per_eV_per_atom_in_ranges_from_the_fermi_level": {"−1.5 to 0 eV": 1.11, "−0.3 to 0 eV": 0.61, "0 to 0.3 eV": 0.27, "0 to 1.5 eV": 0.35}, "shares_at_the_fermi_level_percent": {"Pd 4d": 64, "In 5p": 8, "In 5s": 6, "Ta 5d": 5, "the rest": 17}, "states_at_the_fermi_level_per_eV_per_atom_of_its_element": {"Ta 5d": 0.26, "Pd 4d": 0.29, "In 5s": 0.12, "In 5p": 0.15}}, "ground_state": {"method": "r²SCAN", "program": "our DFT code", "energy_above_hull_meV_per_atom": 7, "magnetic_order": "none"}, "notes_on_the_results": {"notes": ["Within 1.5 eV of the Fermi level the density of states, per eV and atom and averaged over about 0.1 eV, is highest (1.84) at the lower end of that range. Within 1.5 eV of the Fermi level it is lowest (0.14) at +0.70 eV."]}, "run_times": {"this_property": ["Our DFT code, r²SCAN single point with density of states (16 atoms, 243 k-points, 1,156-point k-mesh for the density of states): 32 s on 16 vCPUs (AMD EPYC)."]}}